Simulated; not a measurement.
{"formula": "Hf2Ti4Ge3C3", "space_group": "C2/c", "property": "relaxed structure and formation energy", "method": {"name": "r²SCAN", "program": "dft", "known_error": "On alloys and other crystals with few anions or none in our tests, it missed measured formation enthalpies by 0.05 eV per atom and volumes by 1.5% on average. Its competing phases and elements may have used any of our builds. Put on one zero, their energies agreed within 0.13 meV per atom in nine of ten, but about one magnetic run in fifty ended in another state."}, "notes": ["A learned potential took the relaxation's first steps, and DFT finished it. No distortion of lower symmetry was looked for, except any that an order of spins or orbitals brings, so the crystal may be unstable against one.", "The values with spin–orbit coupling rest on a further run, with no atom moved. All the others leave it out.", "The hull is built from a list of measured and predicted phases of these elements, in the same method. Most of those were relaxed by a learned potential and then loosely by DFT, which in a few left the potential's cell as it was.", "In our tests the cohesive energies of 22 transition metals missed by 0.4 eV per atom on average, and a compound carries its elements' errors in proportion.", "The states at the Fermi level are averaged over about 0.1 eV.", "A label such as Ti1 counts that element's sites, in the structure's order.", "Our list of phases has no other structure of this formula, so none was compared."], "structure": {"cell": {"a": 9.482, "b": 5.472, "c": 13.428, "beta": 103.7}, "sites": [["Hf", "8f", 0.0493, 0.0827, 0.9009], ["Ti", "8f", 0.1124, 0.4156, 0.0863], ["Ti", "8f", 0.2213, 0.4171, 0.4137], ["Ge", "4e", 0, 0.5408, 0.25], ["Ge", "8f", 0.1888, 0.1041, 0.2505], ["C", "4c", 0.25, 0.25, 0], ["C", "8f", 0.0845, 0.2534, 0.5]], "relaxed_in": "r²SCAN", "before_relaxation": {"source": "a calculated one from the Open Quantum Materials Database", "space_group": "C2/c", "cell": {"a": 9.483, "b": 5.477, "c": 13.529, "beta": 103.46}, "sites": [["Hf", "8f", 0.0505, 0.0827, 0.9019], ["Ti", "8f", 0.1119, 0.4163, 0.0863], ["Ti", "8f", 0.2219, 0.4172, 0.4137], ["Ge", "4e", 0, 0.543, 0.25], ["Ge", "8f", 0.1862, 0.1056, 0.2502], ["C", "4c", 0.25, 0.25, 0], ["C", "8f", 0.0842, 0.2528, 0.5]]}}, "values": {"formation_energy_eV_per_atom": -0.886, "energy_above_hull_meV_per_atom": 19, "cohesive_energy_eV_per_atom": 6.38, "band_gap_eV": 0.0, "states_at_fermi_level_per_eV_per_atom": 0.4, "unenhanced_sommerfeld_coefficient_mJ_per_K2_per_mol_of_atoms": 0.94, "density_g_per_cm3": 7.87, "volume_Å3_per_atom": 14.1, "magnetic_order": "none", "formation_energy_with_spin_orbit_eV_per_atom": -0.886, "band_gap_with_spin_orbit_eV": 0.0, "states_at_fermi_level_with_spin_orbit_per_eV_per_atom": 0.4, "dimensions_of_bonding": 3, "is_polar": false, "nearest_neighbours_Å": {"Ti–C": 2.13, "Hf–C": 2.24, "Ti–Ge": 2.73}, "neighbours": {"Hf": "3 C (1 at 2.24 and 2 at 2.25 Å), 3 Ge at 2.85 Å, 8 Ti at 3.03 to 3.17 Å and 1 Hf at 3.16 Å", "Ti1 and Ti2": "3 C at 2.13 to 2.14 Å, 3 Ge at 2.73 to 2.75 Å, 5 Ti at 2.90 to 3.16 Å and 4 Hf at 3.03 to 3.17 Å", "Ge1 and Ge2": "4 Ti at 2.73 to 2.75 Å, 2 Hf at 2.85 Å and 4 Ge at 2.97 to 2.99 Å", "C1 and C2": "4 Ti at 2.13 to 2.14 Å and 2 Hf at 2.24 to 2.25 Å [CTi₄Hf₂ octahedron, angles 85 to 96°]"}, "lowest_mixture_of_other_formulas": [{"formula": "Ti3GeC2", "space_group": "P6_3/mmc", "share_of_atoms": 0.5, "formation_energy_eV_per_atom": -0.951, "structure_is_from": "the Materials Project"}, {"formula": "Hf2Ti3Ge4", "space_group": "P2_1/c", "share_of_atoms": 0.25, "formation_energy_eV_per_atom": -0.816, "structure_is_from": "Alexandria"}, {"formula": "Hf4GeC3", "space_group": "P6_3/mmc", "share_of_atoms": 0.222, "formation_energy_eV_per_atom": -1.013, "structure_is_by_analogy": true}, {"formula": "Ge", "share_of_atoms": 0.028}], "energy_above_that_mixture_meV_per_atom": 19}, "notes_on_the_results": {"notes": ["Through its 3 C, Hf shares edges with 1 Hf and 2 Ti, and corners with 1 Hf (Hf–C–Hf 180°) and 8 Ti. Through its 3 C, each Ti shares edges with 1 Hf and 2 Ti, and corners with 4 Hf and 5 Ti (Ti–C–Ti 95 to 180°). That count leaves out Ge.", "The formation energy is relative to hcp Hf, ω-Ti (lower in r²SCAN than its usual form), diamond Ge and graphite.", "No lower state came from starting with parallel spins."]}, "run_times": {"relaxation_and_ground_state": ["The learned potential PET-MAD, first guess at the structure, which DFT may not use (24 atoms): 12 s on 4 vCPUs (AMD EPYC).", "r²SCAN single point, 5 runs (24 atoms): from 11 s (90 k-points, spin-polarised, light settings) to 36 s (300 k-points) on 16 vCPUs, summing to 93 s.", "r²SCAN relaxation, 2 runs (24 atoms): 65 s (120 k-points, 6 steps) and 81 s (300 k-points, 3 steps) on 16 vCPUs (Intel Xeon).", "r²SCAN single point with band energies (24 atoms, 147 k-points, bands at 215 k-points): 59 s on 16 vCPUs (Intel Xeon).", "r²SCAN single point with density of states (24 atoms, 54 k-points, 432-point k-mesh for the density of states): 23 s on 16 vCPUs (Intel Xeon).", "r²SCAN+SOC single point with density of states (24 atoms, 54 k-points, 432-point k-mesh for the density of states): 87 s on 16 vCPUs (AMD EPYC).", "Together these used 1.8 vCPU-hours."]}}